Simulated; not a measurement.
{"formula": "ScTi5Ga3", "space_group": "P6_3/mcm", "property": "magnetic ground state among collinear orders", "method": {"name": "r²SCAN", "program": "dft", "known_error": "On metals with no moment on V to Ni or in an f shell in our tests, it told rightly whether a magnet has a net moment or is an antiferromagnet in 4 of 7, gave moments to 7 of 18 that have no magnetic order, and made weak magnets' moments several times too large. Its competing phases and elements may have used any of our builds. Put on one zero, their energies agreed within 0.13 meV per atom in nine of ten, but about one magnetic run in fifty ended in another state."}, "notes": ["The moments are spins alone, and a site's is that within a sphere whose radius is about 0.4 of its atom's shortest bond.", "A label such as Ti1 counts that element's sites, in the structure's order.", "r²SCAN can give a metal moments that are too large, or that the real one lacks, and can choose the wrong order."], "caution": "Some of these results are doubtful; see the notes after them.", "values": {"magnetic_order": "antiferromagnetic", "kind_of_order_is_decided_in_this_method": true, "net_moment_μB_per_formula_unit": 0.0, "site_moments_μB": {"Sc": [0.04, -0.04], "Ti1": [0.84, -0.84], "Ti2": [0.39, -0.39]}, "list_of_orders": [{"order": "spins opposed in all of the Ti1–Ti1 pairs at 2.78 Å, half of the Ti1–Ti2 pairs at 2.95 Å, none of the Sc–Ti2 pairs at 3.01 Å and none of the Ti2–Ti2 pairs at 3.77 Å (0.4 μB on Sc)", "energy_meV_per_magnetic_atom": -21}, {"order": "the ground state's order (spins opposed in all of the Ti1–Ti1 pairs at 2.78 Å, half of the Ti1–Ti2 pairs at 2.95 Å and all of the Ti2–Ti2 pairs at 3.77 Å)", "energy_meV_per_magnetic_atom": -17.9}, {"order": "parallel spins (0.4 μB on Sc and 0.4 μB on only 4/5 of the Ti)", "energy_meV_per_magnetic_atom": -0.4}, {"order": "parallel spins (0.4 μB on Sc and 0.4 μB on only 3/5 of the Ti)", "energy_meV_per_magnetic_atom": 0}]}, "structure": {"cell": {"a": 7.89, "c": 5.601}, "sites": [["Sc", "2b", 0, 0, 0], ["Ti", "4d", "1/3", "2/3", 0], ["Ti", "6g", 0.3447, 0, 0.25], ["Ga", "6g", 0.6703, 0, 0.25]], "relaxed_in": "r²SCAN", "starting_structure": "a calculated one from the Alexandria database"}, "ground_state": {"method": "r²SCAN", "program": "dft", "energy_above_hull_meV_per_atom": 46}, "notes_on_the_results": {"notes": ["By their coarse meshes of k-points, the list's energies can be several meV off.", "Spins are opposed in all of the Ti1–Ti1 pairs at 2.80 Å. The spins form alternating (001) layers, 2.8 Å apart.", "This is the lowest state found from 25 collinear starts. The list's distances and energies, per magnetic atom, are from rougher runs with fewer k-points, on the structure relaxed from parallel spins. With the two compared states relaxed and with the full k-points, this state lies 35 meV per magnetic atom below the state that is the list's zero. The order that is lowest in the list ends 5.8 meV per magnetic atom above this one. The list leaves out further states, from +4.2 up. The atoms that count as magnetic here are 2/5 of the Ti.", "In its magnetic order, a distortion shifts atoms by up to 0.02 Å, which is averaged out in the structure that is given."]}}